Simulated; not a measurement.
{"formula": "Au3P11", "space_group": "Cm", "property": "second-order optical susceptibility", "method": {"name": "r²SCAN perturbation theory to third order, for the electrons at low frequency with the ions held", "program": "The DFT code, with our own scripts for the figures over directions", "known_error": "In our tests on CdTe, ZnGeP₂, GaAs and ZnO, whose gaps in r²SCAN are under 1.5 eV, the largest entries were 1.2, 1.2, 1.35 and 3.2 times those measured with infrared light (ZnO's by Zu et al., arXiv:2304.14532), and a smaller entry was far rougher."}, "notes": ["The response has local fields but no excitons, and keeps r²SCAN's own gap, which is about 0.8 eV on its k-mesh, though a mesh can miss the band edges.", "d is half of χ⁽²⁾, in Voigt's notation with x along a, y along b and z normal to both. Symmetry, and Kleinman's at low frequency, gives the entries that aren't listed, and all change sign in the inverted crystal.", "A powder's d is Kurtz and Perry's root mean square over orientations, which ignores phase matching. The largest d is a size, without its sign.", "The values leave out spin–orbit coupling."], "caution": "The crystal's structure or ground state is in some doubt; see the notes after the results.", "values": {"powder_d_pm_per_V": 44.7, "largest_d_with_pump_and_harmonic_polarised_alike_pm_per_V": 62.1, "light_polarised_for_that_d": "at θ = 59° from z and φ = 90° from x", "d_pm_per_V": {"d32": 60.1, "d11": -50.9, "d33": -44.9, "d13": 2.84, "d31": -1.94, "d12": -0.95}, "refractive_indices_for_light_polarised": {"along b": 3.704, "along a": 3.731, "along z": 3.762}, "miller_ratio_pm_per_V": 0.021}, "structure": {"cell": {"a": 12.907, "b": 7.536, "c": 6.506, "beta": 118.89}, "sites": [["Au", "2a", 0, 0, 0], ["Au", "2a", 0.3034, 0, 0.8752], ["Au", "2a", 0.6005, 0, 0.7998], ["P", "2a", 0.0996, 0, 0.7559], ["P", "2a", 0.5121, 0, 0.0583], ["P", "2a", 0.7823, 0, 0.7498], ["P", "4b", 0.0161, 0.2347, 0.5353], ["P", "4b", 0.0747, 0.2513, 0.2644], ["P", "4b", 0.2642, 0.2688, 0.5254], ["P", "4b", 0.3336, 0.3492, 0.292]], "relaxed_in": "r²SCAN", "starting_structure": "a calculated one from the Open Quantum Materials Database"}, "ground_state": {"method": "r²SCAN", "program": "dft", "energy_above_hull_meV_per_atom": 20, "magnetic_order": "none"}, "notes_on_the_results": {"notes": ["Miller's ratio is the powder's d over the cube of the mean linear susceptibility. The run bounds its own numerical error at 0.09 pm/V in an entry of d.", "The remaining notes are on the crystal's structure and ground state.", "The crystal's relaxation moved far from the starting structure.", "At its size, the gap in r²SCAN is typically 20 to 40% too narrow, by our tests, and can be under half the real one."]}, "run_times": {"this_property": ["r²SCAN DFPT Raman tensors and χ⁽²⁾ with their ground state (14 atoms, 36 k-points, 392-point k-mesh for the density and further k-points of its own for the field's response): 12 min on 16 vCPUs (AMD EPYC)."]}}